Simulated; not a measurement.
{"formula": "MoRhP", "space_group": "P-62m", "property": "plasma frequency and Fermi velocity", "method": {"name": "r²SCAN", "program": "The DFT code and BoltzTraP2 26.3.1", "known_error": "In our tests on 28 metals, its plasma frequencies missed the measured ones by 13% in the median and were mostly too high, most of all in the magnets Fe and FeSn, at 1.7 and 2.6 times the measured."}, "notes": ["BoltzTraP2 interpolated the bands from 144 irreducible k-points. The sums over the Fermi surface are at 300 K, without spin–orbit coupling. The plasma frequency is Drude's, unscreened. All electrons are taken to have one mean free path λ, which isn't calculated. Correlations that make electrons heavier are left out."], "caution": "The crystal's structure or ground state is in some doubt; see the notes after the results.", "structure": {"cell": {"a": 6.017, "c": 3.903}, "sites": [["Mo", "3f", 0.3997, 0, 0], ["Rh", "3g", 0.7354, 0, 0.5], ["P", "1a", 0, 0, 0], ["P", "2d", "1/3", "2/3", 0.5]], "relaxed_in": "r²SCAN", "starting_structure": "a calculated one from the Alexandria database"}, "values": {"plasma_frequency_eV": 2.09, "rms_fermi_velocity_1e5_m_per_s": 2.48, "resistivity_times_mean_free_path_1e-16_ohm_m2": 28.7, "lowest_plasma_frequency_eV": 1.98, "highest_plasma_frequency_eV": 2.29, "resistivity_times_mean_free_path_along_best_axis_1e-16_ohm_m2": 22.5, "resistivity_times_mean_free_path_along_worst_axis_1e-16_ohm_m2": 33.3}, "ground_state": {"method": "r²SCAN", "program": "dft", "energy_above_hull_meV_per_atom": 37, "magnetic_order": "none"}, "notes_on_the_results": {"notes": ["The plasma frequency is 1.98 eV in the ab plane and 2.29 along c, with a root mean square of 2.09. On their own k-mesh, these sums have 0.37 states per eV and atom at the Fermi level.", "The resistivity times λ is 33.3 × 10⁻¹⁶ Ω m² in the ab plane and 22.5 along c, with a harmonic mean of 28.7.", "The remaining notes are on the crystal's structure and ground state.", "Another structure of this formula, one from the Materials Project in space group Pnma, lies 21 meV per atom below the crystal."]}, "run_times": {"this_property": ["r²SCAN single point with band energies, 2 runs (9 atoms, 490 k-points): 22 s (bands at 70 k-points) and 31 s (bands at 144 k-points) on 4 vCPUs (Intel Xeon).", "r²SCAN single point with band energies (9 atoms, 490 k-points, bands at 320 k-points): 11 s on 16 vCPUs (AMD EPYC).", "BoltzTraP2, band interpolation and Boltzmann transport, 2 runs (9 atoms, 4 bands): 3 s (70 irreducible k-points) and 3 s (144 irreducible k-points) on 4 vCPUs (AMD EPYC).", "Together these used 6.9 vCPU-minutes."]}}